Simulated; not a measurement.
{"formula": "Sc2Mn2Ge2C", "space_group": "C2/m", "property": "Bader charges", "method": {"name": "r²SCAN, with Bader's analysis of the density", "program": "our DFT code", "known_error": "In our tests on over 100 crystals, our DFT code's and VASP's mean charges of an element differed by 0.01 e in the median, and by about 0.3 e at most, in perchlorates, where our DFT code's match a calculation with all the electrons."}, "notes": ["A Bader charge is not an oxidation state: in a salt it's usually smaller, and in an alloy it also counts how the atoms share the space.", "Our own script averages the atoms' charges, and gives any maximum of the density on a bond between two like atoms of a non-metal or metalloid to those atoms.", "Electrons between the atoms, as in an electride, count as an atom's unless the density has a maximum there.", "The remaining notes are on the crystal's structure and ground state.", "r²SCAN can give a metal moments that are too large, or that the real one lacks, and can choose the wrong order."], "caution": "The crystal's structure or ground state is in some doubt; see the notes after the results.", "structure": {"cell": {"a": 10.614, "b": 3.628, "c": 6.794, "beta": 125.15}, "sites": [["Sc", "4i", 0.439, 0, 0.7258], ["Mn", "4i", 0.1994, 0, 0.0785], ["Ge", "4i", 0.1431, 0, 0.6587], ["C", "2a", 0, 0, 0]], "relaxed_in": "r²SCAN", "starting_structure": "a calculated one from the Open Quantum Materials Database"}, "values": {"mean_charges_e": {"Sc": 1.64, "Mn": 0.41, "Ge": -1.14, "C": -1.82}, "mean_basin_volumes_Å3": {"Sc": 11.0, "Mn": 12.5, "Ge": 22.6, "C": 14.5}}, "ground_state": {"method": "r²SCAN", "program": "our DFT code", "energy_above_hull_meV_per_atom": 37, "magnetic_order": "antiferromagnetic"}, "notes_on_the_results": {"notes": ["The remaining notes are on the crystal's structure and ground state.", "The crystal lies 37 meV per atom above another structure of this formula, one from Alexandria in space group I4/mmm."]}, "run_times": {"this_property": ["Our DFT code, r²SCAN single point with Bader charges (7 atoms, 882 k-points, spin-polarised): 84 s on 16 vCPUs (AMD EPYC)."]}}